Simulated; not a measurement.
{"material": "amorphous Ge₂₂As₂₀Se₂₉Te₂₉", "family": "selector and phase-change alloys", "design": {"base": "Ge", "second": "Se", "second_percent": 29, "third": "Te", "third_percent": 29, "fourth": "As", "fourth_percent": 20}, "nominal_atomic_percent": {"As": 20.0, "Ge": 22.0, "Se": 29.0, "Te": 29.0}, "method": "One cell of this glass, which learned potentials quenched from the melt and DFT then relaxed. One cell's values scatter about the glass's. The melts were cooled under a load, which was chosen to bring six trial glasses near their measured densities. So fast a quench leaves more disorder than a real glass has, and the composition may really crystallise or unmix. VASP then calculated the cells in r²SCAN+rVV10 at one k-point, without spin. A cell counts as relaxed if no force is over 0.15 eV/Å. A learned potential proposes how the ions follow a strain or a field, and directions in which it slides are pinned. That can leave one cell's modulus a fifth too high. The moduli are Voigt's averages, an upper bound. Neighbours are counted within 0.4 Å of the sum of their covalent radii but not across four-membered rings, and their means are over the atoms. The mean bond length averages each kind of bond's median. The formation energy is from the elements' crystals and molecules, whose runs had their own cutoff and k-meshes, with no correction. The electrons' responses are plain r²SCAN's. The spectrum is of independent electrons on a finer mesh, with the empty bands raised by HSE06's shift. Tauc's line is fitted where α is 100,000 to 400,000 per cm. The index is at 1550 nm, from that spectrum alone. The index leaves out the defects' absorption, below the Tauc gap or under 0.25 eV in r²SCAN. A nearly gapless cell's index can be a fifth from the others'.", "check_against_measurements": {"summary": "Against measurements on chalcogenide films and glasses, this method's mean error, and its root-mean-square error in a change, were: density 3% low and 4% (32 cases, and 1 with no value); Young's modulus 14% low and 20% (32 cases); index 7% high and 11% (18 cases); dielectric constant κ 4% high and 24% (8 cases, and 2 with no value); Tauc gap 22% low and 29% (27 cases). Over amorphous materials of all sorts, they were 1% high and 2% for 50 bond lengths, and 1% high and 13% for 53 coordination numbers. Between like materials the Tauc gap did no better than predicting no change. There were too few cases to judge dielectric constant κ. No formation energy or thermal conductivity was compared.", "properties": {"density": {"bar": "met", "least_change_taken_as_resolved": "10%"}, "Young's modulus": {"bar": "missed, with an error in a change of 20%, against a bar of 13% and 44% for predicting no change", "least_change_taken_as_resolved": "22%"}, "refractive index": {"bar": "missed, with an error in a change of 11%, against a bar of 3.5% and 22% for predicting no change", "least_change_taken_as_resolved": "13%"}, "mean bond length": {"bar": "missed, with an error in a change of 2.7% among films, against a bar of 2% and 22% for predicting no change", "least_change_taken_as_resolved": "4%"}, "mean coordination number": {"bar": "missed, with an error in a change of 13% (15% among films), against a bar of 10% and 69% for predicting no change", "least_change_taken_as_resolved": "17%"}}, "failed": {"Tauc gap, between like materials": "an error in a change of 29%, against a bar of 9% and 24% for predicting no change"}}, "atoms_in_the_cell": {"As": 20, "Ge": 22, "Se": 29, "Te": 29}, "density_g_per_cm3": 4.73, "youngs_modulus_gpa": 15.946, "mean_coordination": 2.66, "mean_bond_length_angstrom": 2.521, "formation_energy_ev_per_atom": -0.021, "static_dielectric_constant": 13.332, "refractive_index": 3.329, "tauc_gap_ev": 0.963, "bulk_modulus_gpa": 13.742, "shear_modulus_gpa": 6.102, "electronic_dielectric_constant": 10.06, "hse06_gap_between_levels_at_gamma_ev": 1.078, "failures": [], "structure_from_the_learned_potential": {"cubic_cell_side_angstrom": 14.616, "positions_angstrom": {"As": [[12.373, 2.749, 5.933], [11.405, 1.059, 11.909], [0.549, 12.434, 5.66], [14.504, 12.573, 12.792], [13.42, 5.932, 0.518], [0.109, 5.044, 2.442], [4.555, 5.544, 10.916], [2.103, 5.215, 13.46], [2.365, 5.791, 1.875], [5.524, 11.685, 9.787], [0.403, 2.815, 1.425], [14.288, 0.056, 14.035], [11.433, 11.287, 13.687], [10.54, 3.073, 12.98], [4.957, 3.421, 1.609], [10.624, 11.689, 8.13], [9.52, 4.706, 7.094], [4.562, 5.674, 13.426], [2.21, 4.737, 10.982], [9.754, 12.12, 0.733]], "Ge": [[1.883, 11.702, 2.026], [0.631, 14.424, 10.042], [6.904, 0.846, 0.582], [12.267, 6.798, 5.136], [1.023, 3.103, 7.647], [6.808, 10.739, 4.259], [8.193, 1.039, 4.149], [0.733, 6.293, 7.569], [10.712, 10.36, 10.231], [11.554, 6.426, 2.059], [7.979, 10.692, 7.678], [7.697, 7.734, 5.819], [6.754, 3.23, 8.844], [6.067, 13.916, 12.569], [4.096, 8.605, 1.085], [10.272, 3.378, 9.041], [6.371, 2.607, 4.955], [11.276, 1.009, 4.515], [5.262, 5.386, 3.096], [3.615, 11.052, 12.742], [9.375, 8.244, 14.334], [13.705, 10.854, 8.492]], "Se": [[2.621, 4.847, 7.306], [4.513, 2.073, 3.562], [6.105, 11.559, 12.714], [3.165, 5.665, 4.137], [9.836, 11.752, 11.938], [11.854, 8.388, 3.395], [1.861, 8.118, 1.717], [7.573, 5.404, 8.339], [8.893, 9.937, 5.456], [7.289, 3.128, 1.136], [9.897, 2.169, 2.939], [5.397, 2.228, 7.112], [11.514, 4.873, 3.933], [8.172, 0.252, 13.262], [5.965, 7.454, 2.071], [1.645, 8.083, 8.857], [9.535, 0.024, 5.834], [3.617, 10.422, 10.367], [11.594, 8.862, 13.8], [8.54, 1.769, 9.332], [1.243, 10.983, 7.488], [1.964, 2.933, 14.233], [5.582, 3.349, 10.923], [4.281, 8.11, 13.378], [14.607, 7.223, 5.494], [7.039, 4.87, 4.593], [5.398, 8.828, 5.212], [12.085, 10.304, 6.8], [9.493, 6.143, 0.855]], "Te": [[5.316, 14.3, 10.132], [7.163, 13.846, 2.612], [10.734, 4.862, 11.149], [12.092, 1.636, 8.37], [11.663, 0.086, 14.397], [1.893, 14.24, 2.524], [13.727, 4.588, 8.652], [12.759, 13.18, 8.994], [2.809, 13.814, 5.127], [6.652, 12.692, 6.251], [12.531, 3.427, 0.376], [11.096, 11.81, 2.983], [13.109, 9.399, 10.557], [2.266, 13.571, 12.115], [14.07, 1.605, 11.848], [4.517, 0.467, 14.272], [7.656, 8.084, 12.345], [9.141, 8.233, 10.036], [4.242, 12.079, 7.411], [1.187, 7.135, 11.168], [4.407, 11.141, 1.546], [8.361, 9.991, 1.386], [2.423, 1.492, 9.083], [0.182, 2.007, 5.408], [5.988, 8.707, 7.723], [0.231, 10.932, 0.16], [10.869, 6.982, 7.376], [0.977, 10.392, 4.065], [12.81, 13.941, 3.16]]}}, "structure_relaxed_by_dft": {"cubic_cell_side_angstrom": 14.721, "positions_angstrom": {"As": [[12.385, 2.627, 6.028], [11.451, 1.147, 11.988], [0.758, 12.376, 5.766], [14.654, 12.695, 13.085], [13.693, 6.112, 0.775], [0.189, 5.279, 2.793], [4.283, 5.379, 11.021], [2.026, 5.039, 13.781], [2.438, 5.912, 2.031], [5.727, 11.679, 9.784], [0.292, 2.955, 1.887], [14.353, 0.168, 14.196], [11.467, 11.433, 13.743], [10.518, 3.005, 13.022], [5.035, 3.631, 1.532], [10.871, 11.854, 8.199], [9.429, 4.665, 7.064], [4.487, 5.593, 13.521], [1.992, 4.437, 11.344], [9.688, 12.281, 0.6]], "Ge": [[2.027, 11.806, 2.126], [0.749, 14.409, 10.208], [6.83, 0.963, 0.454], [12.255, 6.849, 5.248], [0.88, 2.984, 7.753], [7.28, 11.114, 4.193], [8.164, 1.203, 4.058], [0.526, 6.203, 7.765], [10.84, 10.448, 10.265], [11.684, 6.519, 2.161], [8.2, 10.935, 7.703], [8.222, 7.995, 5.477], [6.619, 3.263, 8.793], [6.014, 13.959, 12.651], [4.165, 8.687, 0.897], [10.108, 3.316, 9.04], [6.39, 2.822, 4.881], [11.278, 1.022, 4.462], [5.477, 5.603, 2.982], [3.784, 10.86, 12.688], [9.484, 8.299, 14.498], [13.933, 10.902, 8.582]], "Se": [[2.351, 4.773, 7.192], [4.511, 2.314, 3.481], [6.194, 11.601, 12.812], [3.491, 6.026, 4.185], [9.969, 11.924, 11.908], [11.768, 8.472, 3.568], [1.947, 8.225, 1.649], [7.473, 5.422, 8.288], [9.267, 10.298, 5.508], [7.366, 3.209, 1.057], [9.942, 2.223, 2.859], [5.258, 2.435, 6.979], [11.658, 4.916, 3.985], [8.08, 0.306, 13.233], [6.13, 7.535, 1.707], [1.515, 7.828, 9.238], [9.471, 0.124, 5.753], [3.918, 10.249, 10.305], [11.643, 9.014, 13.881], [8.344, 1.714, 9.211], [1.388, 10.878, 7.618], [2.044, 2.914, 0.219], [5.52, 3.296, 10.914], [4.103, 8.033, 13.306], [14.489, 7.453, 5.847], [7.229, 5.055, 4.492], [5.809, 9.184, 4.923], [12.297, 10.431, 6.88], [9.699, 6.162, 0.86]], "Te": [[5.191, 14.233, 10.208], [7.084, 14.106, 2.532], [10.42, 4.775, 11.15], [11.917, 1.528, 8.402], [11.673, 0.145, 14.409], [1.908, 14.307, 2.777], [13.644, 4.431, 8.804], [13.073, 13.283, 9.163], [2.967, 13.871, 5.335], [6.799, 12.937, 6.299], [12.888, 3.607, 0.435], [11.02, 11.993, 2.835], [13.234, 9.444, 10.627], [2.359, 13.372, 12.224], [14.418, 1.527, 11.925], [4.42, 0.51, 14.265], [7.743, 8.252, 12.515], [9.271, 8.275, 10.253], [4.454, 12.024, 7.4], [0.835, 6.793, 11.458], [4.492, 11.248, 1.371], [8.425, 10.085, 1.406], [2.443, 1.462, 9.133], [0.036, 1.627, 5.674], [6.405, 8.713, 7.383], [0.106, 11.179, 0.482], [10.735, 6.966, 7.39], [1.319, 10.363, 4.172], [12.833, 14.025, 3.217]]}}, "run_times": ["melt and quench on a learned NEP in LAMMPS, and an anneal on PET-MAD-S 1.6, 6 runs (100 atoms): 904 to 1,008 s each on 4 vCPUs (AMD EPYC).", "r²SCAN+rVV10 relaxation in VASP, 6 runs (100 atoms): 544 to 1,327 s each on 16 vCPUs (AMD EPYC, Intel Xeon).", "r²SCAN response to a field in VASP, 3 runs (100 atoms): 1,402 to 1,960 s each on 16 vCPUs (AMD EPYC, Intel Xeon).", "r²SCAN+rVV10 force constants in VASP, 3 runs (100 atoms): 400 to 593 s each on 16 vCPUs (AMD EPYC, Intel Xeon).", "r²SCAN+rVV10 elastic constants in VASP, 6 runs (100 atoms): 663 to 1,192 s each on 16 vCPUs (AMD EPYC, Intel Xeon).", "HSE06 levels in VASP, 4 runs (100 atoms): 160 to 277 s each on 16 vCPUs (AMD EPYC, Intel Xeon).", "r²SCAN optical spectrum in VASP, 4 runs (100 atoms): 349 to 991 s each on 16 vCPUs (AMD EPYC, Intel Xeon).", "r²SCAN response to a field in VASP, with no result: 87 s on 16 vCPUs (AMD EPYC)."]}